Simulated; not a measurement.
{"formula": "SrCaPtAu", "space_group": "F-43m", "property": "relaxed structure and formation energy", "method": {"name": "r²SCAN", "program": "our DFT code", "known_error": "On alloys and other crystals with few anions or none in our tests, it missed measured formation enthalpies by 0.05 eV per atom and volumes by 1.5% on average. Its competing phases and elements may have used any of our builds. Put on one zero, their energies agreed within 0.13 meV per atom in nine of ten, but about one magnetic run in fifty ended in another state."}, "notes": ["A learned potential took the relaxation's first steps, and DFT finished it. No distortion of lower symmetry was looked for, except any that an order of spins or orbitals brings, so the crystal may be unstable against one.", "The values with spin–orbit coupling rest on a further run, with no atom moved. All the others leave it out. In our tests on six compounds, our DFT code and VASP differed by 0.01 eV per atom on average in the coupling's effect on the formation energy.", "The hull is built from a list of measured and predicted phases of these elements, in the same method. Most of those were relaxed by a learned potential and then loosely by DFT, which in a few left the potential's cell as it was.", "In our tests the cohesive energies of 22 transition metals missed by 0.4 eV per atom on average, and a compound carries its elements' errors in proportion.", "The states at the Fermi level are averaged over about 0.1 eV.", "The formation energy is relative to fcc Sr (ferromagnetic in r²SCAN, unlike the real metal; the moments lower that metal by about 8 meV per Sr atom), fcc Ca, fcc Pt and fcc Au.", "Our list of phases has no other structure of this formula, so none was compared."], "structure": {"cell": {"a": 7.277}, "sites": [["Sr", "4a", 0, 0, 0], ["Ca", "4b", 0.5, 0.5, 0.5], ["Pt", "4c", 0.25, 0.25, 0.25], ["Au", "4d", 0.75, 0.75, 0.75]], "relaxed_in": "r²SCAN", "before_relaxation": {"source": "a calculated one from the Alexandria database", "space_group": "F-43m", "cell": {"a": 7.339}, "sites": [["Sr", "4a", 0, 0, 0], ["Ca", "4b", 0.5, 0.5, 0.5], ["Pt", "4c", 0.25, 0.25, 0.25], ["Au", "4d", 0.75, 0.75, 0.75]]}}, "values": {"formation_energy_eV_per_atom": -0.819, "energy_above_hull_meV_per_atom": 81, "cohesive_energy_eV_per_atom": 4.06, "band_gap_eV": 0.0, "states_at_fermi_level_per_eV_per_atom": 0.53, "unenhanced_sommerfeld_coefficient_mJ_per_K2_per_mol_of_atoms": 1.24, "density_g_per_cm3": 8.96, "volume_Å3_per_atom": 24.08, "magnetic_order": "none", "formation_energy_with_spin_orbit_eV_per_atom": -0.778, "band_gap_with_spin_orbit_eV": 0.0, "states_at_fermi_level_with_spin_orbit_per_eV_per_atom": 0.53, "dimensions_of_bonding": 3, "is_polar": false, "nearest_neighbours_Å": {"Ca–Pt": 3.15, "Sr–Au": 3.15, "Sr–Pt": 3.15}, "neighbours": {"Sr": "4 Pt at 3.15 Å, 4 Au at 3.15 Å and 6 Ca at 3.64 Å", "Ca": "4 Pt at 3.15 Å, 4 Au at 3.15 Å and 6 Sr at 3.64 Å", "Pt": "4 Sr at 3.15 Å and 4 Ca at 3.15 Å", "Au": "4 Sr at 3.15 Å and 4 Ca at 3.15 Å"}, "shortest_distances_of_other_pairs_Å": {"Pt–Au": 3.64}, "lowest_mixture_of_other_formulas": [{"formula": "SrAu", "space_group": "P2_1/m", "share_of_atoms": 0.389, "formation_energy_eV_per_atom": -0.822, "structure_is_from": "the Materials Project"}, {"formula": "Sr2Ca3Pt4", "space_group": "P2_1/c", "share_of_atoms": 0.25, "formation_energy_eV_per_atom": -0.931, "structure_is_from": "Alexandria"}, {"formula": "Ca2PtAu", "space_group": "P2_1/m", "share_of_atoms": 0.222, "formation_energy_eV_per_atom": -0.933, "structure_is_from": "Alexandria"}, {"formula": "Ca2Pt3", "space_group": "Immm", "share_of_atoms": 0.139, "formation_energy_eV_per_atom": -1.006, "structure_is_from": "Alexandria"}], "energy_above_that_mixture_meV_per_atom": 81}, "notes_on_the_results": {"notes": ["No lower state came from starting with parallel spins."]}, "run_times": {"relaxation_and_ground_state": ["The learned potential PET-MAD, first guess at the structure, which DFT may not use (4 atoms): 12 s on 4 vCPUs (Intel Xeon).", "Our DFT code, r²SCAN single point, 4 runs (4 atoms): from 5 s (5×5×5 k-mesh, spin-polarised) to 11 s (7×7×7 k-mesh, spin-polarised, light settings) on 4 vCPUs, summing to 30 s.", "Our DFT code, r²SCAN relaxation, 2 runs (4 atoms, 4 steps): 14 s (7×7×7 k-mesh) and 21 s (13×13×13 k-mesh) on 4 vCPUs (Intel Xeon).", "Our DFT code, r²SCAN single point with band energies (4 atoms, 8×8×8 k-mesh, bands at 96 k-points): 18 s on 4 vCPUs (Intel Xeon).", "Our DFT code, r²SCAN single point with density of states (4 atoms, 11×11×11 k-mesh): 16 s on 4 vCPUs (Intel Xeon).", "Our DFT code, r²SCAN+SOC single point with density of states (4 atoms, 11×11×11 k-mesh): 15 s on 16 vCPUs (Intel Xeon).", "Together these used 11 vCPU-minutes."]}}